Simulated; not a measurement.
{"material": "amorphous Hf₄₅Ba₂₉Al₁₉Ta₇ oxide", "family": "amorphous high-κ oxides", "design": {"base": "Hf", "second": "Ba", "second_percent": 29, "third": "Ta", "third_percent": 7, "fourth": "Al", "fourth_percent": 19, "nitrogen": 0}, "nominal_atomic_percent": {"Al": 7.17, "Ba": 10.94, "Hf": 16.98, "O": 62.26, "Ta": 2.64}, "method": "One cell of this glass, which learned potentials quenched from the melt and DFT then relaxed. One cell's values scatter about the glass's. Springs kept the hot anions from pairing. So fast a quench leaves more disorder than a real glass has, and the composition may really crystallise or unmix. VASP then calculated the cells in r²SCAN+rVV10 at one k-point, without spin. A cell counts as relaxed if no force is over 0.15 eV/Å. A learned potential proposes how the ions follow a strain or a field, and directions in which it slides are pinned. That can leave one cell's modulus a fifth too high. The moduli are Voigt's averages, an upper bound. Neighbours are counted within 1.32 times the cation's usual distance to its three nearest anions, and their means are over the cations. The mean bond length averages each kind of bond's median. The formation energy is from the elements' crystals and molecules, whose runs had their own cutoff and k-meshes, with no correction. The electrons' responses are plain r²SCAN's. The spectrum is of independent electrons on a finer mesh, with the empty bands raised by HSE06's shift. Tauc's line is fitted where α is 30,000 to 200,000 per cm, and no gap is given where it ends well below the cells' lowest transitions. The index is at 633 nm, from ε∞ in a finite field, with that spectrum's dispersion.", "check_against_measurements": {"summary": "Against measurements on dense films and bulk glasses of oxides and oxynitrides, this method's mean error, and its root-mean-square error in a change, were: density 1% low and 5% (45 cases); Young's modulus 18% low and 21% (29 cases); index 1% high and 3% (34 cases); dielectric constant κ 3% low and 37% (76 cases); Tauc gap 13% low and 23% (31 cases, and 1 with no value). Over amorphous materials of all sorts, they were 1% high and 2% for 50 bond lengths, and 1% high and 13% for 53 coordination numbers. No formation energy or thermal conductivity was compared.", "properties": {"density": {"bar": "met", "least_change_taken_as_resolved": "12%"}, "Young's modulus": {"bar": "missed, with an error in a change of 21% (23% among films), against a bar of 11% and 64% for predicting no change", "least_change_taken_as_resolved": "26%"}, "refractive index": {"bar": "missed, with an error in a change of 4.1% among films, against a bar of 3.5% and 19% for predicting no change", "least_change_taken_as_resolved": "7%"}, "dielectric constant κ": {"bar": "missed, with an error in a change of 37% (45% among films), against a bar of 15% and 90% for predicting no change", "least_change_taken_as_resolved": "57%"}, "Tauc gap": {"bar": "missed, with an error in a change of 23%, against a bar of 9% and 39% for predicting no change", "least_change_taken_as_resolved": "26%"}, "mean bond length": {"bar": "missed, with an error in a change of 2.7% among films, against a bar of 2% and 22% for predicting no change", "least_change_taken_as_resolved": "4%"}, "mean coordination number": {"bar": "missed, with an error in a change of 13% (15% among films), against a bar of 10% and 69% for predicting no change", "least_change_taken_as_resolved": "17%"}}}, "atoms_in_the_cell": {"Al": 8, "Ba": 11, "Hf": 17, "O": 62, "Ta": 2}, "density_g_per_cm3": 6.968, "youngs_modulus_gpa": 97.644, "mean_coordination": 6.263, "mean_bond_length_angstrom": 2.335, "formation_energy_ev_per_atom": -3.51, "static_dielectric_constant": 16.714, "refractive_index": 1.922, "tauc_gap_ev": 5.537, "bulk_modulus_gpa": 83.693, "shear_modulus_gpa": 37.396, "electronic_dielectric_constant": 3.597, "hse06_gap_between_levels_at_gamma_ev": 5.406, "failures": [], "structure_from_the_learned_potential": {"cubic_cell_side_angstrom": 11.378, "positions_angstrom": {"Al": [[7.205, 2.453, 0.395], [7.798, 2.128, 8.467], [10.319, 6.96, 9.605], [2.595, 7.829, 4.938], [2.347, 1.771, 9.294], [9.609, 3.891, 0.782], [11.283, 5.932, 5.708], [2.591, 1.145, 1.206]], "Ba": [[2.152, 4.45, 11.218], [3.935, 10.736, 3.694], [5.743, 4.745, 8.928], [0.102, 1.174, 6.812], [7.321, 0.242, 5.745], [5.887, 11.2, 10.075], [2.428, 5.652, 7.664], [2.355, 3.628, 4.085], [10.689, 1.065, 11.038], [10.713, 9.151, 4.974], [8.8, 4.029, 4.423]], "Hf": [[4.537, 2.3, 6.653], [9.537, 8.841, 1.257], [1.453, 9.203, 1.431], [5.412, 5.695, 5.19], [5.548, 2.499, 3.003], [7.126, 7.814, 10.483], [0.819, 9.619, 8.874], [5.672, 8.357, 7.068], [9.055, 10.097, 8.257], [3.724, 6.94, 2.39], [7.889, 0.318, 2.345], [10.619, 4.123, 8.724], [3.391, 7.99, 10.322], [8.283, 6.76, 7.063], [0.177, 5.823, 2.305], [3.095, 10.434, 7.182], [6.867, 8.319, 3.284]], "O": [[0.925, 1.535, 1.75], [10.584, 8.385, 8.547], [1.418, 9.097, 10.733], [3.1, 0.845, 6.326], [2.801, 8.713, 8.533], [0.264, 5.791, 9.668], [2.149, 8.419, 3.3], [7.064, 2.487, 10.054], [5.146, 10.249, 7.584], [6.405, 2.336, 7.356], [3.574, 6.127, 9.851], [6.273, 7.85, 5.225], [0.107, 4.659, 6.871], [5.238, 8.634, 10.563], [8.783, 5.09, 1.785], [7.274, 7.724, 1.24], [1.086, 11.097, 4.159], [7.775, 9.486, 9.725], [7.078, 5.767, 10.914], [1.221, 7.094, 5.734], [9.257, 2.879, 7.836], [8.905, 8.573, 3.104], [9.762, 3.694, 10.461], [9.354, 7.634, 10.931], [10.732, 10.961, 9.088], [6.78, 6.192, 3.374], [0.812, 2.736, 9.051], [7.432, 1.957, 3.592], [7.155, 5.316, 6.253], [3.634, 6.474, 4.406], [11.108, 10.24, 1.566], [9.629, 10.835, 6.484], [3.653, 2.627, 8.492], [4.947, 5.882, 1.273], [9.277, 5.908, 8.558], [11.263, 7.666, 1.635], [2.736, 7.647, 0.818], [11.229, 5.208, 4.111], [8.556, 10.557, 0.848], [9.735, 6.724, 5.744], [11.258, 4.217, 1.26], [8.839, 2.274, 1.112], [6.457, 3.716, 1.362], [4.682, 6.644, 6.918], [1.126, 10.004, 6.907], [7.891, 8.784, 6.998], [6.334, 1.128, 1.208], [11.302, 2.284, 4.351], [7.963, 0.394, 8.476], [3.59, 9.034, 5.753], [2.192, 0.051, 8.87], [6.79, 10.424, 3.42], [2.699, 10.78, 1.389], [6.672, 7.19, 8.531], [3.669, 1.953, 2.342], [9.591, 0.199, 3.462], [5.136, 4.22, 3.775], [4.172, 4.162, 6.166], [5.069, 1.614, 4.775], [4.95, 8.462, 2.705], [2.644, 1.842, 11.01], [2.096, 5.486, 2.288]], "Ta": [[11.365, 0.813, 3.244], [6.852, 5.643, 1.429]]}}, "structure_relaxed_by_dft": {"cubic_cell_side_angstrom": 11.337, "positions_angstrom": {"Al": [[7.186, 2.441, 0.392], [7.769, 2.14, 8.434], [10.266, 6.943, 9.551], [2.597, 7.805, 4.945], [2.329, 1.794, 9.249], [9.583, 3.847, 0.752], [11.239, 5.921, 5.678], [2.596, 1.132, 1.188]], "Ba": [[2.21, 4.452, 11.218], [3.939, 10.689, 3.658], [5.738, 4.737, 8.887], [0.156, 1.152, 6.753], [7.287, 0.204, 5.752], [5.867, 11.18, 10.04], [2.434, 5.515, 7.638], [2.275, 3.612, 4.027], [10.678, 1.072, 10.99], [10.676, 9.107, 4.969], [8.884, 3.828, 4.697]], "Hf": [[4.509, 2.287, 6.612], [9.492, 8.809, 1.272], [1.453, 9.146, 1.45], [5.394, 5.658, 5.167], [5.53, 2.503, 2.988], [7.091, 7.795, 10.439], [0.837, 9.576, 8.831], [5.58, 8.352, 7.027], [9.043, 10.07, 8.235], [3.698, 6.861, 2.39], [7.858, 0.324, 2.352], [10.553, 4.117, 8.678], [3.388, 7.98, 10.297], [8.202, 6.773, 7.021], [0.0, 5.749, 2.245], [3.095, 10.434, 7.146], [6.838, 8.284, 3.289]], "O": [[0.949, 1.517, 1.75], [10.543, 8.365, 8.496], [1.4, 9.038, 10.693], [3.03, 0.887, 6.282], [2.865, 8.76, 8.516], [0.241, 5.757, 9.617], [2.158, 8.43, 3.318], [7.008, 2.487, 10.014], [5.15, 10.297, 7.524], [6.368, 2.309, 7.336], [3.577, 6.126, 9.804], [6.281, 7.785, 5.237], [0.073, 4.604, 6.804], [5.228, 8.626, 10.568], [8.884, 5.144, 1.744], [7.277, 7.72, 1.247], [1.094, 11.064, 4.184], [7.754, 9.465, 9.692], [7.08, 5.755, 10.874], [1.232, 7.057, 5.747], [9.179, 2.916, 7.707], [8.878, 8.526, 3.121], [9.649, 3.631, 10.378], [9.327, 7.629, 10.884], [10.731, 10.93, 9.052], [6.768, 6.16, 3.367], [0.78, 2.735, 9.018], [7.414, 1.954, 3.598], [7.114, 5.27, 6.257], [3.611, 6.446, 4.405], [11.086, 10.239, 1.644], [9.615, 10.82, 6.463], [3.601, 2.69, 8.438], [4.954, 5.841, 1.266], [9.211, 5.905, 8.51], [11.219, 7.645, 1.638], [2.744, 7.624, 0.828], [11.151, 5.186, 4.087], [8.553, 10.542, 0.847], [9.695, 6.713, 5.748], [11.258, 4.115, 1.165], [8.814, 2.24, 1.118], [6.508, 3.719, 1.386], [4.64, 6.603, 6.896], [1.15, 9.933, 6.857], [7.837, 8.808, 6.972], [6.293, 1.141, 1.217], [11.205, 2.24, 4.303], [7.977, 0.419, 8.479], [3.646, 8.985, 5.756], [2.186, 0.076, 8.818], [6.747, 10.374, 3.414], [2.704, 10.725, 1.358], [6.622, 7.198, 8.495], [3.662, 1.954, 2.318], [9.527, 0.15, 3.491], [5.052, 4.231, 3.713], [4.157, 4.138, 6.107], [5.051, 1.607, 4.75], [4.928, 8.396, 2.705], [2.66, 1.841, 10.956], [1.974, 5.517, 2.274]], "Ta": [[11.309, 0.741, 3.198], [6.874, 5.636, 1.44]]}}, "run_times": ["melt and quench on the learned potential PET-MAD-S 1.6 (with VASP's single points, to correct its pressure), 6 runs (100 to 101 atoms): 5,413 to 7,638 s each on 4 vCPUs (AMD EPYC, Intel Xeon).", "r²SCAN+rVV10 relaxation in VASP, 6 runs (100 to 101 atoms): 484 to 3,318 s each on 16 vCPUs (AMD EPYC, Intel Xeon).", "r²SCAN response to a field in VASP, 4 runs (100 to 101 atoms): 1,097 to 3,148 s each on 16 vCPUs (AMD EPYC, Intel Xeon).", "r²SCAN+rVV10 force constants in VASP, 4 runs (100 to 101 atoms): 679 to 946 s each on 16 vCPUs (AMD EPYC).", "r²SCAN+rVV10 elastic constants in VASP, 6 runs (100 to 101 atoms): 629 to 2,509 s each on 16 vCPUs (AMD EPYC).", "HSE06 levels in VASP, 4 runs (100 to 101 atoms): 142 to 418 s each on 16 vCPUs (AMD EPYC, Intel Xeon).", "r²SCAN optical spectrum in VASP, 4 runs (100 to 101 atoms): 549 to 1,081 s each on 16 vCPUs (AMD EPYC, Intel Xeon)."]}